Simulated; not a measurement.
{"formula": "GeTeSe", "space_group": "P1", "property": "dielectric response", "method": {"name": "r²SCAN perturbation theory for the field, and r²SCAN+rVV10 finite displacements for the vibrations, at 0 K", "program": "dft", "known_error": "In our tests against measurements, in r²SCAN, electronic permittivities of main-group and closed-shell compounds were typically 4% too high (65 crystals), and static ones under 20 were 4% off (85, mostly measured at room temperature)."}, "notes": ["In our tests on crystals that have gaps under 1.5 eV and no Pb or Bi, the electronic permittivity was up to 40% off.", "The indices and the reflectance, at normal incidence, hold well below the gap and above the vibrations, and the polarisability is by Clausius and Mossotti's relation. A single permittivity is a mean over directions, and the single index and the reflectance follow from the mean electronic permittivity. The principal indices are listed lowest first, and the birefringence is their spread.", "Tensors have x along a and y in the plane of a and b, and a Born tensor is that of the atom at its site's listed position, with a row for each direction of the field. An element's sites are numbered in the structure's order.", "The listed frequencies are harmonic, at Γ and transverse, with each degenerate set given once. Stability away from Γ wasn't calculated.", "The static permittivity is for a cell that keeps its shape, so it leaves out any part from a piezoelectric strain.", "The remaining notes are on the crystal's structure and ground state.", "The ground state's two gaps alone don't show whether spin–orbit coupling has inverted the bands."], "caution": "Some of these results are doubtful; see the notes after them.", "values": {"static_permittivity": 17.0, "electronic_permittivity": 13.0, "ionic_permittivity": 3.97, "refractive_index": 3.61, "principal_refractive_indices": [3.154, 3.627, 3.997], "birefringence": 0.843, "reflectance_below_the_gap": 0.32, "electronic_polarisability_Å3_per_formula_unit": 17.3, "static_permittivity_tensor": [[20.3, -1.8, -0.3], [-1.8, 19.2, 0], [-0.3, 0, 11.5]], "electronic_permittivity_tensor": [[15.9, -0.2, -0.35], [-0.2, 13.2, 0.15], [-0.35, 0.15, 9.98]], "born_charges_e": [{"site": "Ge1", "mean": 2.43, "tensor": [[2.68, 0.03, -0.22], [0.29, 2.87, 0.75], [0.03, -1.12, 1.74]]}, {"site": "Ge2", "mean": 2.48, "tensor": [[3.3, -0.38, -0.5], [-0.78, 2.34, -0.76], [-0.26, 0.65, 1.8]]}, {"site": "Te1", "mean": -0.08, "tensor": [[-0.53, -0.27, 0.14], [-0.73, -0.21, -0.27], [-0.16, -0.05, 0.52]]}, {"site": "Te2", "mean": -1.46, "tensor": [[-1.79, -0.02, 0.23], [-0.17, -0.98, -0.6], [0.12, 0.1, -1.61]]}, {"site": "Se1", "mean": -1.37, "tensor": [[-0.4, 0.07, 0.18], [-0.04, -2.28, 0.99], [0.08, 0.5, -1.43]]}, {"site": "Se2", "mean": -2.01, "tensor": [[-3.27, 0.57, 0.17], [1.43, -1.74, -0.1], [0.18, -0.09, -1.02]]}], "infrared_active_frequencies_cm-1": [38, 43, 50, 57, 70, 93, 106, 147, 169, 196, 206, 242, 247, 263, 288], "permittivity_that_each_adds": [0.71, 0.23, 0.42, 0.25, 0.2, 0.36, 0.08, 0.03, 0.15, 0.87, 0.1, 0.18, 0.13, 0.19, 0.07], "other_optical_frequencies_cm-1": [], "highest_polar_longitudinal_frequency_cm-1": 291}, "structure": {"cell": {"a": 3.859, "b": 6.475, "c": 7.579, "alpha": 78.45, "beta": 77.23, "gamma": 89.78}, "sites": [["Ge", "1a", 0, 0, 0], ["Ge", "1a", 0.1815, 0.5385, 0.7189], ["Te", "1a", 0.0991, 0.9441, 0.6614], ["Te", "1a", 0.4134, 0.8053, 0.1977], ["Se", "1a", 0.0352, 0.3591, 0.0304], ["Se", "1a", 0.7622, 0.4308, 0.5564]], "relaxed_in": "r²SCAN+rVV10", "starting_structure": "a calculated one from the Alexandria database"}, "ground_state": {"method": "r²SCAN+rVV10", "program": "dft", "energy_above_hull_meV_per_atom": 65, "magnetic_order": "none"}, "notes_on_the_results": {"notes": ["Light that passes straight through the layers has indices of 3.626 and 3.993, which differ by 0.367. The least direct gap is only 0.38 eV in r²SCAN+rVV10, whose gaps are usually too narrow, so the electronic permittivity and the figures that grow with it may be too large. In our tests r²SCAN's ε∞ was 7% above measurement in GaAs, but 29% in Cu₂O, whose band edge has d states.", "For a field straight across the layers the static permittivity is 11.5. Of the 3.97 that the ions add to the mean permittivity, 0.87 comes from the vibration at 196 cm⁻¹ (kinetic energy 52% Ge and 43% Se), 0.71 from that at 38 cm⁻¹ (62% Se, 26% Te and 12% Ge) and 0.42 from that at 50 cm⁻¹ (56% Te, 26% Se and 18% Ge). The polar vibrations' mean frequency, weighted by what each adds and taken over inverse squares, is 63 cm⁻¹.", "The lowest optical vibration's kinetic energy is 62% Se, 26% Te and 12% Ge, and the highest one's 65% Ge and 34% Se.", "Spin–orbit coupling may invert the bands, and these values, which leave it out, could then be far off.", "The remaining notes are on the crystal's structure and ground state.", "In r²SCAN+rVV10, a gap as narrow as this crystal's is often half the real one, or less."]}, "run_times": {"this_property": ["r²SCAN+rVV10 finite-difference Γ-point phonons with their ground state (6 atoms, 240 k-points): 3.9 min on 16 vCPUs (Intel Xeon).", "r²SCAN DFPT permittivity and Born charges with their ground state (6 atoms, 240 k-points, further k-points of its own for the field's response): 6.9 min on 16 vCPUs (Intel Xeon).", "Together these used 2.9 vCPU-hours."]}}